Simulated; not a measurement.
{"material": "PbHfO₃/KNbO₃ on KNbO₃(001)", "family": "junctions of perovskite oxides", "design": {"substrate": "KNbO3", "face": "001", "first": "PbHfO3", "second": "KNbO3"}, "junction": "PbHfO₃/KNbO₃ on KNbO₃(001)", "structure": "perovskite", "substrate": "KNbO₃", "face": "(001)", "method": {"program": "dft", "version": "0.2.0 for most permittivities and relaxations of superlattices", "settings": "PAW at 520 eV. Each layer is relaxed in r²SCAN as a strained bulk crystal. Its band edges are those of a dielectric-dependent hybrid, which is PBE0 with its share of exact exchange set once to the inverse of the layer's electronic permittivity in r²SCAN. r²SCAN adds the shifts from a finer k-mesh and from spin–orbit coupling. The potentials at the atoms of an r²SCAN superlattice line up the two layers, whose middles are held while the interfaces relax, and the barriers are the mean of its two interfaces'."}, "check_against_measurements": {"summary": "The barrier for holes was compared with five measured junctions (Schafranek et al., 2011; Treske et al., 2015; Baniecki et al., 2017; Kim et al., 2019; Hoffmann et al., 2026), which are too few for a verdict. Two of the five are photoemission values that their authors think 0.3 and 0.4 eV too small, and two more junctions were left out since laboratories disagree. Its mean error was 0.58 eV in a value, more than the measured values' mean size of 0.34 eV, and 0.43 eV in a change between two junctions, which beats predicting no change (0.73 eV) only through one of the five. Two barriers calculated as 1.1 eV were measured as 0.16 and 0.30 eV, and one calculated as −0.54 eV as 0.15 eV. HSE06, which hadn't been chosen beforehand, did better on the same five, with 0.37 eV in a value and 0.16 eV in a change. The barrier for electrons did worse than predicting no change, with a mean error of 1.2 eV on six junctions, whose values were derived from valence offsets and gaps, or from tunnelling fits that their authors call underestimates (Kim et al., 2017 and 2019; Cho et al., 2021). Alloys and the gaps are unchecked.", "properties": {"barrier for holes": {"bar": "missed, with too few cases, an error in a change of 0.43 eV, against a bar of 0.35 and 0.73 for predicting no change, and an error in a value of 0.58 eV, against a bar of 0.17", "least_change_taken_as_resolved": "0.75 eV"}}, "failed": {"barrier for electrons": "an error in a change of 0.83 eV, against a bar of 0.13 and 0.27 for predicting no change"}}, "warnings": "An alloy is one small ordered cell, the interfaces are undoped, and the atoms don't vibrate. Whether a layer could be grown, or would relax its strain, separate or take another structure, is untested. Each bulk layer keeps a centre of inversion, so a ferroelectric is calculated unpolarised. The superlattice's free planes can polarise. In five junctions with a titanate, barring their moves in the plane changed the r²SCAN line-up by up to 0.05 eV. Relaxed in the DFT code's r²SCAN, eleven alloys' lattice constants lay from 0.1% below to 0.8% above the interpolated ones, so an alloy's strains can be out by that much. Two B cations in equal amounts are in rock-salt order, whose gap may be far from a random alloy's. The layers share an AO plane at one interface and a BO₂ plane at the other, and the barriers are the mean of the two. Those planes leave no charge even where the cations' valences differ, so any electron gas is left out.", "definitions": "The barrier for electrons is the second layer's conduction edge less the first's, and that for holes is the first's valence edge less the second's. Of the four methods, the last is the result, and the only one that the check against measurements speaks of. The substrate only sets the lattice in the plane. Strain is positive under tension, against a lattice that in an alloy is interpolated linearly between calculated ones.", "barriers_from_the_first_layer_into_the_second_eV": {"r²SCAN": {"electrons": -1.27, "holes": 0.504}, "HSE06": {"electrons": -1.206, "holes": 0.784}, "dielectric-dependent hybrid": {"electrons": -1.176, "holes": 0.715}, "that hybrid with spin–orbit coupling": {"electrons": -0.872, "holes": 0.704}}, "calculated_alignment": "staggered (type II)", "layers": [{"material": "PbHfO₃", "is_an_ordered_model_of_an_alloy": false, "strains_along_the_cell_vectors_in_the_plane_percent": [-2.79, -2.79], "principal_strains_in_the_plane_percent": [-2.79, -2.79], "strain_along_the_growth_percent": 2.72, "mean_bonds_A": {"Hf–O": 2.073}, "mean_B_O_B_angles_degrees": {"in the plane": 154.3, "across the plane": 170.1}, "electronic_permittivity_r2scan": 5.85, "share_of_exact_exchange": 0.171, "orbitals_of_the_edges_r2scan": {"valence": {"O 2p": 0.754, "Pb 6s": 0.239}, "conduction": {"O 2s": 0.148, "O 2p": 0.049, "Hf 5s": 0.01, "Hf 5d": 0.044, "Pb 6p": 0.746}}, "gap_eV": {"r²SCAN": 2.713, "HSE06": 3.251, "dielectric-dependent hybrid": 3.396, "that hybrid with spin–orbit coupling": 3.058}, "structure_before_relaxing_A": {"symbols": ["O", "O", "O", "O", "O", "O", "O", "O", "O", "O", "O", "O", "Hf", "Hf", "Hf", "Hf", "Pb", "Pb", "Pb", "Pb"], "cell": [[5.652, 0.0, 0.0], [0.0, 5.652, 0.0], [0.0, 0.0, 8.362598]], "positions": [[1.2717, 1.5543, -0.209071], [4.0977, 1.2717, 0.209071], [1.5543, 4.3803, -0.209071], [4.3803, 4.0977, 0.209071], [0.282592, 0.0, 2.090649], [2.543408, 2.826, 2.090649], [1.5543, 1.2717, 4.39037], [4.3803, 1.5543, 3.972228], [1.2717, 4.0977, 4.39037], [4.0977, 4.3803, 3.972228], [-0.282592, 0.0, 6.271948], [3.108592, 2.826, 6.271948], [0.0, 0.0, 0.0], [2.826, 2.826, 0.0], [0.0, 0.0, 4.181299], [2.826, 2.826, 4.181299], [2.826, 0.0, 2.090649], [0.0, 2.826, 2.090649], [2.826, 0.0, 6.271948], [0.0, 2.826, 6.271948]]}, "structure_after_relaxing_A": {"symbols": ["O", "O", "O", "O", "O", "O", "O", "O", "O", "O", "O", "O", "Hf", "Hf", "Hf", "Hf", "Pb", "Pb", "Pb", "Pb"], "cell": [[5.652, 0.0, 0.0], [0.0, 5.652, 0.0], [0.0, -0.048268, 8.445761]], "positions": [[1.097988, 1.679221, 8.350211], [3.923988, 1.098511, 0.095549], [1.728012, 4.505221, 8.350211], [4.554012, 3.924511, 0.095549], [0.181956, -0.012067, 2.11144], [2.644044, 2.813933, 2.11144], [1.728012, 1.074377, 4.31843], [4.554012, 1.703355, 4.127331], [1.097988, 3.900377, 4.31843], [3.923988, 4.529355, 4.127331], [5.470044, -0.036201, 6.33432], [3.007956, 2.789799, 6.33432], [0.0, -0.0, -0.0], [2.826, 2.826, 0.0], [0.0, -0.024134, 4.22288], [2.826, 2.801866, 4.22288], [2.769436, -0.012067, 2.11144], [0.056564, 2.813933, 2.11144], [2.882564, -0.036201, 6.33432], [-0.056564, 2.789799, 6.33432]]}}, {"material": "KNbO₃", "is_an_ordered_model_of_an_alloy": false, "strains_along_the_cell_vectors_in_the_plane_percent": [0.0, 0.0], "principal_strains_in_the_plane_percent": [0.0, 0.0], "strain_along_the_growth_percent": 0.0, "mean_bonds_A": {"Nb–O": 1.998}, "mean_B_O_B_angles_degrees": {"in the plane": 180.0, "across the plane": 180.0}, "electronic_permittivity_r2scan": 5.73, "share_of_exact_exchange": 0.174, "orbitals_of_the_edges_r2scan": {"valence": {"O 2p": 1.0}, "conduction": {"Nb 4d": 1.0}}, "gap_eV": {"r²SCAN": 1.947, "HSE06": 2.828, "dielectric-dependent hybrid": 2.934, "that hybrid with spin–orbit coupling": 2.889}, "structure_before_relaxing_A": {"symbols": ["O", "O", "O", "O", "O", "O", "O", "O", "O", "O", "O", "O", "Nb", "Nb", "Nb", "Nb", "K", "K", "K", "K"], "cell": [[5.652, 0.0, 0.0], [0.0, 5.652, 0.0], [0.0, 0.0, 7.992]], "positions": [[1.2717, 1.5543, -0.199828], [4.0977, 1.2717, 0.199828], [1.5543, 4.3803, -0.199828], [4.3803, 4.0977, 0.199828], [0.28256, 0.0, 1.998], [2.54344, 2.826, 1.998], [1.2717, 1.5543, 4.195828], [4.0977, 1.2717, 3.796172], [1.5543, 4.3803, 4.195828], [4.3803, 4.0977, 3.796172], [-0.28256, 0.0, 5.994], [3.10856, 2.826, 5.994], [0.0, 0.0, 0.0], [2.826, 2.826, 0.0], [0.0, 0.0, 3.996], [2.826, 2.826, 3.996], [2.826, 0.0, 1.998], [0.0, 2.826, 1.998], [2.826, 0.0, 5.994], [0.0, 2.826, 5.994]]}, "structure_after_relaxing_A": {"symbols": ["O", "O", "O", "O", "O", "O", "O", "O", "O", "O", "O", "O", "Nb", "Nb", "Nb", "Nb", "K", "K", "K", "K"], "cell": [[5.652, 0.0, 0.0], [0.0, 5.652, 0.0], [0.0, 0.0, 7.992261]], "positions": [[1.413109, 1.412932, 7.992041], [4.239109, 1.413068, 0.00022], [1.412891, 4.238932, 7.992041], [4.238891, 4.239068, 0.00022], [-0.000508, -0.000347, 1.998065], [2.826508, 2.825653, 1.998065], [1.413109, 1.412932, 3.99635], [4.239109, 1.413068, 3.99591], [1.412891, 4.238932, 3.99635], [4.238891, 4.239068, 3.99591], [5.652508, 0.000347, 5.994196], [2.825492, 2.826347, 5.994196], [0.0, -0.0, 0.0], [2.826, 2.826, 0.0], [0.0, -0.0, 3.99613], [2.826, 2.826, 3.99613], [2.825328, -0.000307, 1.998065], [0.000672, 2.825693, 1.998065], [2.826672, 0.000307, 5.994196], [-0.000672, 2.826307, 5.994196]]}}], "superlattice": {"thicknesses_A": {"KNbO₃": 22.0, "PbHfO₃": 27.4}, "atoms_held": [1, 3, 6, 8, 11, 14, 17, 20, 23, 26, 29, 31, 34, 36, 39, 42, 45, 48, 51, 53, 56, 59, 63, 66, 70, 73, 76, 79, 82, 85, 89, 92, 95, 98, 102, 105, 108, 111, 115, 118], "structure_before_relaxing_A": {"symbols": ["O", "O", "O", "O", "O", "O", "O", "O", "O", "O", "O", "O", "O", "O", "O", "O", "O", "O", "O", "O", "O", "O", "O", "O", "O", "O", "O", "O", "O", "O", "O", "O", "O", "Nb", "Nb", "Nb", "Nb", "Nb", "Nb", "Nb", "Nb", "Nb", "Nb", "Nb", "K", "K", "K", "K", "K", "K", "K", "K", "K", "K", "K", "O", "O", "O", "O", "O", "O", "O", "O", "O", "O", "O", "O", "O", "O", "O", "O", "O", "O", "O", "O", "O", "O", "O", "O", "O", "O", "O", "O", "O", "O", "O", "O", "O", "O", "O", "O", "O", "O", "O", "Hf", "Hf", "Hf", "Hf", "Hf", "Hf", "Hf", "Hf", "Hf", "Hf", "Hf", "Hf", "Hf", "Pb", "Pb", "Pb", "Pb", "Pb", "Pb", "Pb", "Pb", "Pb", "Pb", "Pb", "Pb", "Pb"], "cell": [[5.652, 0.0, 0.0], [0.0, 5.652, 0.0], [0.0, -0.156871, 49.427441]], "positions": [[1.413109, 1.256061, 49.427221], [1.413109, 1.412932, 7.992041], [1.413109, 1.412932, 15.984302], [4.239109, 1.413068, 7.992481], [4.239109, 1.413068, 15.984742], [1.412891, 4.082061, 49.427221], [1.412891, 4.238932, 7.992041], [1.412891, 4.238932, 15.984302], [4.238891, 4.239068, 7.992481], [4.238891, 4.239068, 15.984742], [5.651492, -0.000347, 1.998065], [5.651492, -0.000347, 9.990326], [5.651492, -0.000347, 17.982587], [2.826508, 2.825653, 1.998065], [2.826508, 2.825653, 9.990326], [2.826508, 2.825653, 17.982587], [1.413109, 1.412932, 3.99635], [1.413109, 1.412932, 11.988611], [1.413109, 1.412932, 19.980872], [4.239109, 1.413068, 3.99591], [4.239109, 1.413068, 11.988171], [4.239109, 1.413068, 19.980432], [1.412891, 4.238932, 3.99635], [1.412891, 4.238932, 11.988611], [1.412891, 4.238932, 19.980872], [4.238891, 4.239068, 3.99591], [4.238891, 4.239068, 11.988171], [4.238891, 4.239068, 19.980432], [0.000508, 0.000347, 5.994196], [0.000508, 0.000347, 13.986457], [2.825492, 2.826347, 5.994196], [2.825492, 2.826347, 13.986457], [2.825492, 2.826347, 21.978718], [-0.0, -0.0, 0.0], [-0.0, -0.0, 7.992261], [-0.0, -0.0, 15.984522], [2.826, 2.826, 7.992261], [2.826, 2.826, 15.984522], [-0.0, -0.0, 3.99613], [-0.0, -0.0, 11.988391], [-0.0, -0.0, 19.980652], [2.826, 2.826, 3.99613], [2.826, 2.826, 11.988391], [2.826, 2.826, 19.980652], [2.825328, -0.000307, 1.998065], [2.825328, -0.000307, 9.990326], [2.825328, -0.000307, 17.982587], [0.000672, 2.825693, 1.998065], [0.000672, 2.825693, 9.990326], [0.000672, 2.825693, 17.982587], [2.826672, 0.000307, 5.994196], [2.826672, 0.000307, 13.986457], [5.651328, 2.826307, 5.994196], [5.651328, 2.826307, 13.986457], [5.651328, 2.826307, 21.978718], [1.097988, 1.715422, 23.994608], [1.097988, 1.667154, 32.440369], [1.097988, 1.618886, 40.88613], [3.923988, 1.086444, 24.185707], [3.923988, 1.038176, 32.631468], [3.923988, 0.989908, 41.077229], [3.923988, 1.098511, 0.095549], [1.728012, 4.541422, 23.994608], [1.728012, 4.493154, 32.440369], [1.728012, 4.444886, 40.88613], [4.554012, 3.912444, 24.185707], [4.554012, 3.864176, 32.631468], [4.554012, 3.815908, 41.077229], [4.554012, 3.924511, 0.095549], [0.181956, -0.024134, 26.201598], [0.181956, -0.072402, 34.647359], [0.181956, -0.12067, 43.09312], [2.644044, 2.801866, 26.201598], [2.644044, 2.753598, 34.647359], [2.644044, 2.70533, 43.09312], [1.728012, 1.06231, 28.408588], [1.728012, 1.014042, 36.854349], [1.728012, 0.965774, 45.30011], [4.554012, 1.691288, 28.217489], [4.554012, 1.64302, 36.66325], [4.554012, 1.594752, 45.109011], [1.097988, 3.88831, 28.408588], [1.097988, 3.840042, 36.854349], [1.097988, 3.791774, 45.30011], [3.923988, 4.517288, 28.217489], [3.923988, 4.46902, 36.66325], [3.923988, 4.420752, 45.109011], [5.470044, -0.0, 21.978717], [5.470044, -0.048268, 30.424478], [5.470044, -0.096536, 38.870239], [5.470044, -0.144804, 47.316], [3.007956, 2.777732, 30.424478], [3.007956, 2.729464, 38.870239], [3.007956, 2.681196, 47.316], [-0.0, -0.012067, 24.090158], [-0.0, -0.060335, 32.535919], [-0.0, -0.108603, 40.98168], [2.826, 2.813933, 24.090158], [2.826, 2.765665, 32.535919], [2.826, 2.717397, 40.98168], [2.826, 2.826, 0.0], [-0.0, -0.036201, 28.313038], [-0.0, -0.084469, 36.758799], [-0.0, -0.132737, 45.20456], [2.826, 2.789799, 28.313038], [2.826, 2.741531, 36.758799], [2.826, 2.693263, 45.20456], [2.769436, -0.024134, 26.201598], [2.769436, -0.072402, 34.647359], [2.769436, -0.12067, 43.09312], [0.056564, 2.801866, 26.201598], [0.056564, 2.753598, 34.647359], [0.056564, 2.70533, 43.09312], [2.882564, -0.0, 21.978717], [2.882564, -0.048268, 30.424478], [2.882564, -0.096536, 38.870239], [2.882564, -0.144804, 47.316], [5.595436, 2.777732, 30.424478], [5.595436, 2.729464, 38.870239], [5.595436, 2.681196, 47.316]]}, "structure_after_relaxing_A": {"symbols": ["O", "O", "O", "O", "O", "O", "O", "O", "O", "O", "O", "O", "O", "O", "O", "O", "O", "O", "O", "O", "O", "O", "O", "O", "O", "O", "O", "O", "O", "O", "O", "O", "O", "Nb", "Nb", "Nb", "Nb", "Nb", "Nb", "Nb", "Nb", "Nb", "Nb", "Nb", "K", "K", "K", "K", "K", "K", "K", "K", "K", "K", "K", "O", "O", "O", "O", "O", "O", "O", "O", "O", "O", "O", "O", "O", "O", "O", "O", "O", "O", "O", "O", "O", "O", "O", "O", "O", "O", "O", "O", "O", "O", "O", "O", "O", "O", "O", "O", "O", "O", "O", "Hf", "Hf", "Hf", "Hf", "Hf", "Hf", "Hf", "Hf", "Hf", "Hf", "Hf", "Hf", "Hf", "Pb", "Pb", "Pb", "Pb", "Pb", "Pb", "Pb", "Pb", "Pb", "Pb", "Pb", "Pb", "Pb"], "cell": [[5.652, 0.0, 0.0], [0.0, 5.652, 0.0], [0.0, -0.156871, 49.427441]], "positions": [[1.300357, 1.304135, 49.230099], [1.413109, 1.412932, 7.992041], [1.454278, 1.409341, 15.984662], [4.239109, 1.413068, 7.992481], [4.282486, 1.411095, 15.990369], [1.473679, 4.205649, 49.288824], [1.412891, 4.238932, 7.992041], [1.455047, 4.238764, 15.980289], [4.238891, 4.239068, 7.992481], [4.281601, 4.235716, 15.985093], [5.684729, 0.017576, 1.965784], [5.651492, -0.000347, 9.990326], [5.666856, -0.013343, 17.984214], [2.805202, 2.787684, 2.038042], [2.826508, 2.825653, 9.990326], [2.823282, 2.828799, 17.978895], [1.414933, 1.372283, 4.0142], [1.413109, 1.412932, 11.988611], [1.396484, 1.401923, 19.986425], [4.253329, 1.377652, 3.994981], [4.239109, 1.413068, 11.988171], [4.21743, 1.407966, 19.942326], [1.409195, 4.209888, 3.999416], [1.412891, 4.238932, 11.988611], [1.385129, 4.226145, 20.003976], [4.244032, 4.214604, 3.982479], [4.238891, 4.239068, 11.988171], [4.202296, 4.247503, 19.976913], [-0.0021, -0.013576, 5.991868], [0.000508, 0.000347, 13.986457], [2.831882, 2.813492, 6.005098], [2.825492, 2.826347, 13.986457], [2.860389, 2.755089, 21.960008], [0.002503, 0.008161, 0.019738], [0.0, 0.0, 7.992261], [-0.110191, -0.001383, 15.984875], [2.826, 2.826, 7.992261], [2.713518, 2.826111, 15.98714], [0.00726, 0.12231, 4.023556], [0.0, 0.0, 11.988391], [0.129017, 0.002815, 19.983337], [2.828074, 2.951868, 3.975504], [2.826, 2.826, 11.988391], [2.951869, 2.83035, 19.985826], [2.835678, 0.027746, 1.990481], [2.825328, -0.000307, 9.990326], [2.833003, 5.4e-05, 17.974006], [0.005013, 2.857586, 1.994698], [0.000672, 2.825693, 9.990326], [0.005556, 2.824776, 17.977406], [2.829307, 0.027078, 6.0075], [2.826672, 0.000307, 13.986457], [5.65284, 2.8554, 6.007018], [5.651328, 2.826307, 13.986457], [5.71326, 2.839648, 22.004171], [1.14973, 1.69259, 24.1811], [1.097988, 1.667154, 32.440369], [1.095367, 1.616662, 40.857458], [3.960625, 1.106738, 24.092023], [3.923988, 1.038176, 32.631468], [3.913662, 0.980495, 41.049685], [4.185455, 1.286162, -0.11976], [1.755523, 4.554476, 23.924686], [1.728012, 4.493154, 32.440369], [1.718826, 4.437148, 40.919988], [4.535023, 3.960314, 24.19579], [4.554012, 3.864176, 32.631468], [4.545433, 3.819328, 41.085482], [4.375044, 4.175806, -0.035088], [0.18114, -0.154878, 26.20753], [0.181956, -0.072402, 34.647359], [0.166685, -0.024875, 43.094039], [2.679404, 2.955173, 26.206321], [2.644044, 2.753598, 34.647359], [2.661066, 2.606282, 43.086528], [1.732032, 1.067854, 28.34335], [1.728012, 1.014042, 36.854349], [1.754833, 0.941661, 45.329375], [4.548757, 1.685815, 28.200333], [4.554012, 1.64302, 36.66325], [4.575354, 1.606849, 45.177804], [1.10801, 3.897239, 28.462192], [1.097988, 3.840042, 36.854349], [1.078869, 3.763571, 45.227184], [3.915043, 4.536341, 28.262578], [3.923988, 4.46902, 36.66325], [3.920891, 4.427775, 45.088684], [5.544212, 0.011492, 21.957429], [5.482528, -0.004216, 30.425886], [5.470044, -0.096536, 38.870239], [5.535047, -0.256654, 47.304465], [3.000411, 2.73792, 30.425323], [3.007956, 2.729464, 38.870239], [2.954559, 2.784424, 47.277536], [0.042864, -0.007582, 24.10345], [0.0, -0.060335, 32.535919], [-0.003764, -0.109396, 40.981839], [2.844025, 2.830186, 24.101275], [2.826, 2.765665, 32.535919], [2.824475, 2.71514, 40.976365], [2.829864, 2.831372, -0.041232], [0.004287, -0.034344, 28.318184], [0.0, -0.084469, 36.758799], [0.007894, -0.132319, 45.216358], [2.832034, 2.795143, 28.316842], [2.826, 2.741531, 36.758799], [2.830598, 2.690563, 45.195104], [2.790908, -0.074462, 26.233368], [2.769436, -0.072402, 34.647359], [2.771043, -0.085699, 43.075392], [0.064408, 2.856125, 26.168624], [0.056564, 2.753598, 34.647359], [0.053563, 2.663258, 43.097949], [2.974828, 0.056554, 22.109971], [2.878335, -0.026575, 30.419203], [2.882564, -0.096536, 38.870239], [2.884184, -0.183223, 47.306791], [5.600032, 2.762152, 30.431182], [5.595436, 2.729464, 38.870239], [5.618906, 2.749428, 47.297506]]}}, "run_times": ["r²SCAN relaxation of a strained layer in the DFT code, 4 runs (20 atoms): 16 to 42 s each on 16 vCPUs (AMD EPYC, Intel Xeon).", "r²SCAN bands and permittivity of a strained layer in the DFT code, 2 runs (20 atoms): 78 to 106 s each on 16 vCPUs (AMD EPYC, Intel Xeon).", "r²SCAN, HSE06, dielectric-dependent hybrid and spin–orbit levels of a strained layer in the DFT code, 2 runs (20 atoms): 92 to 210 s each on 16 vCPUs (AMD EPYC).", "r²SCAN relaxation of the superlattice (120 atoms): 417 s on 16 vCPUs (AMD EPYC)."]}